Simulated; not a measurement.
{"material": "A monolayer of NbOI₂, of NbOI₂'s type, at +2% strain along x (with y held)", "series": ["A monolayer of NbOI₂: the strain along x (with y held) changes"], "method": "Plane-wave PAW DFT in VASP, with static nuclei and a dipole correction, for a free-standing layer. It's relaxed in r²SCAN+rVV10 at 700 eV and 8×4 k-points, and everything is relaxed again in each of r²SCAN, PBEsol and LDA. The strain is from each method's own relaxed lattice (positive is tensile), and is held. No larger cell was tried, so an antipolar or other form could lie lower. HSE06 gives single points on the r²SCAN+rVV10 structures, at 450 eV and 6×4 k-points. Levels are generalised Kohn–Sham ones, on the mesh and the lines of symmetry, or for HSE06 on its mesh and at the main method's edges and valleys. Spin–orbit coupling is left out unless it's named, and starts with spin were tried in r²SCAN+rVV10. The layer's type of structure is assumed, and it may never have been made in that form. The polar form is tested by shaking it and relaxing it again without symmetry, in one cell. A reversal is the same in every cell, on the polar form's lattice. Its path is a climbing-image elastic band without symmetry, by way of the lowest of several forms that lie midway between the polarities. Any other of those that lies under that band's top gets a band too, and the lowest top, to within 1%, is the barrier. It's tested for a lower way beside it, by its curvatures or, if it's a midway form, by a shake. HSE06's barrier is only the highest of its energies at the summits and wells of r²SCAN+rVV10's path, and not its own saddle's. Real layers switch by nuclei and moving walls, so the barrier gives no coercive field or Curie temperature. The FFT grids are set by hand, so that compared runs share them, and VASP warns wherever one is under its accurate size.", "definitions": "The layer has metal–oxygen chains along x, which halogens bridge along y, in a rectangular cell of 8 atoms. Its polar shift is the metals' along x, from midway between their oxygens. The pairing is the difference between the long and short metal–metal distances along y. The polarisation is the dipole per area, from Berry phases on the straight way from no shift, and the effective charge is a metal's share of that dipole over the shift. The barrier is the top of the path over the polar form, with that form's lattice held.", "known_errors": ["Against measurements, r²SCAN+rVV10's mean absolute error, as a share of their mean, is 0.4% for lattice constants (16 values; 8% in changes between like cases, with 15 of 16 the right way; mark met); 21% for polar displacements in the types of NbOI₂ and CuInP₂S₆ (8 values, mostly too low; 33% in changes between like cases, with 5 of 5 the right way; mark missed); 5% for the metals' pairing in NbOI₂'s type (3 values, mostly too high; 16% in changes between like cases, with 3 of 3 the right way; mark met); and it's right on whether one cell is polar, antipolar or centred for 17 of 17 compounds (mark met). The marks are our own, and were set beforehand. Nearly all those measurements are of bulk crystals, and some at room temperature. They don't include the lattices of SnS, SnSe, GeS or GeSe, on which the methods differ far more.", "Polarisations and barriers weren't checked against measurements. In an early sample of these monolayers, r²SCAN+rVV10's barriers differ from the RPA's by 4.6% (4 cases, mostly above, and 8% at worst). A barrier depends steeply on the lattice. Repeats with other shakes and four times the search found no lower form, and moved the relaxed barriers by up to 0.2 meV a cell in SnS, GeSe and In₂Se₃, and 2.5 meV (0.9%) in CuInP₂S₆.", "In an early sample, Quantum ESPRESSO differs from VASP by 0.1% (2 cases, mostly below, and 0.8% at worst) in the polarisation, and 3.0% (2 cases, and 47% at worst) in the barrier. Each such percentage is the sum of the differences' sizes over the sum of the values'. A later case can differ by more than the sample's worst.", "Band edges and gaps weren't checked against measurements. These methods' gaps, HSE06's included, are usually under a free layer's quasiparticle gap."], "verdict": {"r²SCAN+rVV10": "The polar form is a local minimum.", "r²SCAN": "The polar form is a local minimum.", "PBEsol": "The polar form is a local minimum.", "LDA": "The polar form is a local minimum.", "methods_agree_on_whether_it_has_a_stable_polar_form": "yes"}, "form_relaxed_from_a_polar_start": {"r²SCAN+rVV10": {"lattice_A": [3.972, 7.511], "thickness_A": 4.58, "polar_shift_A": 0.183, "pairing_A": 1.267}, "r²SCAN": {"lattice_A": [3.994, 7.55], "thickness_A": 4.58, "polar_shift_A": 0.202, "pairing_A": 1.272}, "PBEsol": {"lattice_A": [3.937, 7.466], "thickness_A": 4.54, "polar_shift_A": 0.146, "pairing_A": 1.236}, "LDA": {"lattice_A": [3.91, 7.402], "thickness_A": 4.52, "polar_shift_A": 0.116, "pairing_A": 1.223}, "r²SCAN+rVV10_bonds_A": ["Nb: 1 O at 1.80, 1 O at 2.17, 2 I at 2.78, 2 I at 2.89"], "tension_along_x_and_y_N_per_m": {"r²SCAN+rVV10": [1.62, 0.1], "r²SCAN": [1.43, 0.09], "PBEsol": [1.57, 0.11], "LDA": [2.61, 0.11]}, "polarisation_pC_per_m": {"r²SCAN+rVV10": 173.0, "r²SCAN": 185.0, "PBEsol": 151.0, "LDA": 125.0, "HSE06": 169.0}, "effective_charge_e": {"r²SCAN+rVV10": 8.8, "r²SCAN": 8.6, "PBEsol": 9.5, "LDA": 9.7, "HSE06": 8.6}, "gap_eV": {"r²SCAN+rVV10": 1.282, "r²SCAN": 1.324, "PBEsol": 0.884, "PBEsol with spin–orbit coupling": 0.868, "LDA": 0.766, "HSE06": 1.954}, "valence_and_conduction_edges_against_the_vacuum_above_eV": {"r²SCAN+rVV10": [-5.54, -4.258], "r²SCAN": [-5.526, -4.203], "PBEsol": [-5.242, -4.357], "PBEsol with spin–orbit coupling": [-5.203, -4.335], "LDA": [-5.417, -4.651], "HSE06": [-5.94, -3.986]}, "their_places": {"r²SCAN+rVV10": ["X", "Y"], "PBEsol with spin–orbit coupling": ["Γ", "Γ"], "HSE06": ["X", "Y"]}}, "other_forms'_energies_on_that_lattice_meV_per_cell": {"with no polar shift": {"r²SCAN+rVV10": 138.27, "r²SCAN": 193.88, "PBEsol": 62.0, "LDA": 26.7, "HSE06": 228.72}, "with the cell's two metals shifted opposite ways": {"r²SCAN+rVV10": 10.46, "r²SCAN": 12.62, "PBEsol": 5.31, "LDA": 2.7}}, "reversal_with_the_lattice_held": {"barrier_meV_per_cell": {"r²SCAN+rVV10": 70.57, "r²SCAN": 98.44, "PBEsol": 31.75, "LDA": 13.77, "HSE06": 115.96}, "methods_agree_that_the_top_is_above_the_polar_form": "yes", "route": {"r²SCAN+rVV10": "By the form with the cell's two metals shifted opposite ways, with a top on each side of that.", "r²SCAN": "By the form with the cell's two metals shifted opposite ways, with a top on each side of that.", "PBEsol": "By the form with the cell's two metals shifted opposite ways, with a top on each side of that.", "LDA": "By the form with the cell's two metals shifted opposite ways, with a top on each side of that."}, "r²SCAN+rVV10_path": {"note": "The second half is the first one's image.", "distance_over_all_atoms_A": [0.0, 0.06, 0.12, 0.2, 0.3, 0.38], "energy_meV_per_cell": [0.0, 6.9, 38.9, 70.6, 26.0, 10.5], "polar_shift_A": [0.18, 0.17, 0.14, 0.09, 0.02, 0.0], "bonds_at_the_top_A": ["Nb: 1 O at 1.80, 1 O at 2.17, 2 I at 2.78, 2 I at 2.89", "Nb: 1 O at 1.98, 1 O at 1.99, 2 I at 2.78, 2 I at 2.89"], "largest_force_left_at_the_top_eV_per_A": 0.003}}, "r²SCAN+rVV10_structure_relaxed_from_a_polar_start": {"cell_A": [[3.9717, 0.0, 0.0], [0.0, 7.5112, 0.0], [0.0, 0.0, 19.0]], "fractional_positions": {"Nb": "0.0505 0.7922 0.5000; 0.0505 0.2078 0.5000", "O": "0.5046 0.7887 0.5000; 0.5046 0.2113 0.5000", "I": "0.0018 0.0000 0.6206; 0.0018 0.0000 0.3794; 0.9940 0.5000 0.5986; 0.9940 0.5000 0.4014"}}, "run_times": ["r²SCAN+rVV10 relaxation in VASP, 5 runs (8 atoms): 525 to 1,858 s each on 32 vCPUs (AMD EPYC, Intel Xeon).", "r²SCAN+rVV10 relaxation in VASP, 4 runs (8 atoms): 365 to 1,483 s each on 16 vCPUs (AMD EPYC, Intel Xeon).", "r²SCAN+rVV10 single point and bands in VASP (8 atoms): 376 s on 32 vCPUs (AMD EPYC).", "r²SCAN+rVV10 elastic band in VASP, 2 runs (8 atoms): 1,945 to 2,538 s each on 32 vCPUs (AMD EPYC).", "r²SCAN+rVV10 Berry phases in VASP (8 atoms): 1,195 s on 32 vCPUs (AMD EPYC).", "r²SCAN relaxation in VASP, 3 runs (8 atoms): 709 to 1,645 s each on 16 vCPUs (AMD EPYC).", "r²SCAN single point and bands in VASP (8 atoms): 438 s on 32 vCPUs (AMD EPYC).", "r²SCAN relaxation in VASP, 3 runs (8 atoms): 747 to 922 s each on 32 vCPUs (AMD EPYC).", "r²SCAN elastic band in VASP, 2 runs (8 atoms): 2,086 to 2,916 s each on 32 vCPUs (AMD EPYC, Intel Xeon).", "r²SCAN Berry phases in VASP (8 atoms): 937 s on 32 vCPUs (AMD EPYC).", "PBEsol relaxation in VASP, 4 runs (8 atoms): 375 to 1,890 s each on 8 vCPUs (AMD EPYC, Intel Xeon).", "PBEsol single point and bands in VASP (8 atoms): 424 s on 16 vCPUs (AMD EPYC).", "PBEsol single point and bands with spin–orbit coupling in VASP (8 atoms): 1,759 s on 32 vCPUs (AMD EPYC).", "PBEsol relaxation in VASP, 3 runs (8 atoms): 418 to 882 s each on 16 vCPUs (AMD EPYC, Intel Xeon).", "PBEsol elastic band in VASP, 2 runs (8 atoms): 972 to 1,865 s each on 32 vCPUs (AMD EPYC).", "PBEsol Berry phases in VASP (8 atoms): 953 s on 16 vCPUs (AMD EPYC).", "LDA relaxation in VASP, 4 runs (8 atoms): 470 to 2,030 s each on 8 vCPUs (AMD EPYC, Intel Xeon).", "LDA single point and bands in VASP (8 atoms): 721 s on 16 vCPUs (AMD EPYC).", "LDA relaxation in VASP, 3 runs (8 atoms): 842 to 1,109 s each on 16 vCPUs (AMD EPYC).", "LDA elastic band in VASP (8 atoms): 2,550 s on 32 vCPUs (AMD EPYC).", "LDA Berry phases in VASP (8 atoms): 1,495 s on 16 vCPUs (AMD EPYC).", "HSE06 single point in VASP, 4 runs (8 atoms): 979 to 3,191 s each on 32 vCPUs (AMD EPYC).", "r²SCAN+rVV10 single points with spin in VASP (8 atoms): 975 s on 32 vCPUs (AMD EPYC).", "r²SCAN+rVV10 single points with spin in VASP (8 atoms): 1,619 s on 16 vCPUs (AMD EPYC).", "HSE06 Berry phases in VASP (8 atoms): 1,836 s on 16 vCPUs (Intel Xeon)."]}